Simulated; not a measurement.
{"formula": "YPdSi3", "space_group": "I4mm", "property": "relaxed structure and formation energy", "method": {"name": "r²SCAN", "program": "dft", "known_error": "On alloys and other crystals with few anions or none in our tests, it missed measured formation enthalpies by 0.05 eV per atom and volumes by 1.5% on average. Its competing phases and elements may have used any of our builds. Put on one zero, their energies agreed within 0.13 meV per atom in nine of ten, but about one magnetic run in fifty ended in another state."}, "notes": ["A learned potential took the relaxation's first steps, and DFT finished it. No distortion of lower symmetry was looked for, except any that an order of spins or orbitals brings, so the crystal may be unstable against one.", "The hull is built from a list of measured and predicted phases of these elements, in the same method. Most of those were relaxed by a learned potential and then loosely by DFT, which in a few left the potential's cell as it was.", "In our tests the cohesive energies of 22 transition metals missed by 0.4 eV per atom on average, and a compound carries its elements' errors in proportion.", "The states at the Fermi level are averaged over about 0.1 eV.", "A label such as Si1 counts that element's sites, in the structure's order.", "The formation energy is relative to hcp Y (ferromagnetic in r²SCAN, unlike the real metal; the moments lower that metal by about 40 meV per Y atom), fcc Pd (ferromagnetic in r²SCAN, unlike the real metal; the moments lower that metal by about 10 meV per Pd atom) and diamond Si."], "values": {"formation_energy_eV_per_atom": -0.609, "energy_above_hull_meV_per_atom": 106, "cohesive_energy_eV_per_atom": 5.05, "band_gap_eV": 0.0, "states_at_fermi_level_per_eV_per_atom": 0.3, "unenhanced_sommerfeld_coefficient_mJ_per_K2_per_mol_of_atoms": 0.7, "density_g_per_cm3": 5.39, "volume_Å3_per_atom": 17.23, "magnetic_order": "none", "dimensions_of_bonding": 3, "is_polar": true, "nearest_neighbours_Å": {"Pd–Si": 2.35, "Y–Si": 3.1}, "neighbours": {"Y": "12 Si (4 at 3.10, 4 at 3.16 and 4 at 3.29 Å) and 5 Pd (4 at 3.30 and 1 at 3.40 Å) [1 more Si at 3.81 Å]", "Pd": "5 Si (1 at 2.35 and 4 at 2.41 Å) and 5 Y (4 at 3.30 and 1 at 3.40 Å)", "Si1": "1 Pd at 2.35 Å, 4 Si at 2.48 Å and 4 Y at 3.16 Å", "Si2": "2 Pd at 2.41 Å, 2 Si at 2.48 Å and 4 Y (2 at 3.10 and 2 at 3.29 Å) [4 more Si at 3.00 Å]"}, "lowest_mixture_of_other_formulas": [{"formula": "YPdSi2", "space_group": "Pnma", "share_of_atoms": 0.8, "formation_energy_eV_per_atom": -0.893, "structure_is_by_analogy": true}, {"formula": "Si", "share_of_atoms": 0.2}], "energy_above_that_mixture_meV_per_atom": 106}, "structure": {"cell": {"a": 4.244, "c": 9.566}, "sites": [["Y", "2a", 0, 0, 0], ["Pd", "2a", 0, 0, 0.3557], ["Si", "2a", 0, 0, 0.6018], ["Si", "4b", 0, 0.5, 0.2368]], "relaxed_in": "r²SCAN", "before_relaxation": {"source": "a calculated one from the Alexandria database", "space_group": "I4mm", "cell": {"a": 4.291, "c": 9.518}, "sites": [["Y", "2a", 0, 0, 0], ["Pd", "2a", 0, 0, 0.3566], ["Si", "2a", 0, 0, 0.6055], ["Si", "4b", 0, 0.5, 0.2369]]}}, "notes_on_the_results": {"notes": ["Another structure of this formula, one built by analogy in space group Cmmm, lies 50 meV per atom below the crystal. That structure has a formation energy of −0.659 eV per atom and 17.8 Å³ per atom, and is listed with 10 atoms in its primitive cell. On its own mesh of k-points, that structure's gap is zero in r²SCAN.", "No lower state came from starting with parallel or opposed spins."]}, "run_times": {"relaxation_and_ground_state": ["The learned potential PET-MAD, first guess at the structure, which DFT may not use (5 atoms): 11 s on 4 vCPUs (AMD EPYC).", "r²SCAN single point, 11 runs: from 6 s (5 atoms, 400 k-points, light settings) to 25 s (10 atoms, 216 k-points, spin-polarised, light settings) on 4 vCPUs (Intel Xeon), summing to 2.0 min.", "r²SCAN single point (10 atoms, 256 k-points, spin-polarised, light settings): 19 s on 16 vCPUs (Intel Xeon).", "r²SCAN relaxation, 2 runs (5 atoms): 9 s (1,024 k-points, 5 steps) and 26 s (512 k-points, 6 steps) on 4 vCPUs.", "r²SCAN single point with band energies (5 atoms, 512 k-points, bands at 284 k-points): 18 s on 4 vCPUs (Intel Xeon).", "Together these used 17 vCPU-minutes."]}}